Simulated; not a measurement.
{"formula": "In3V2F9", "space_group": "R-3c", "property": "band gap and magnetic moments under pressure", "method": {"name": "r²SCAN+U (U = 1 eV on V), from cells of slightly less and more volume with the shape and atoms relaxed, at 0 K", "program": "dft", "known_error": "In our tests of r²SCAN on nine mostly stiff crystals without moments, the gap's dE/d ln V was on average 1.0 eV from the measured one and its dE/dP 7 meV per GPa, though a soft crystal's error per GPa can be many times that, and those tests say nothing of a magnet's slopes."}, "notes": ["The remaining notes are on the crystal's structure and ground state.", "In our tests on five chlorides and bromides, the gap in r²SCAN with a U was up to 1.5 eV too narrow. We have tested no fluoride, whose gap may be several eV too narrow.", "r²SCAN+U can choose the wrong magnetic order, or give one to a crystal that really has none."], "caution": "Some of these results are doubtful; see the notes after them.", "values": {"gap_slope_with_pressure_meV_per_GPa": -7.4, "gap_slope_with_log_volume_eV": 0.09, "least_direct_gap_slope_with_log_volume_eV": 0.06, "log_moment_slope_with_log_volume": -0.01, "hydrostatic_bulk_modulus_GPa": 12.8}, "structure": {"cell": {"a": 10.607, "c": 14.456}, "sites": [["In", "18e", 0.3792, 0, 0.25], ["V", "12c", 0, 0, 0.1514], ["F", "18e", 0.864, 0, 0.25], ["F", "36f", 0.0137, 0.1623, 0.0876]], "relaxed_in": "r²SCAN+U (U = 1 eV on V)", "starting_structure": "a calculated one from the Alexandria database"}, "ground_state": {"method": "r²SCAN+U", "program": "dft", "energy_above_hull_meV_per_atom": 103, "band_gap_eV": 1.76, "magnetic_order": "antiferromagnetic"}, "notes_on_the_results": {"notes": ["With 2% less and more volume (steps of 0.02 in ln V), and the shape and atoms relaxed, in the same magnetic order, the pressure changes by +0.28 and −0.23 GPa, which is a bulk modulus of 12.8 GPa. Each 1% of volume changes a by 0.35% and c by 0.29%.", "The r²SCAN+U gap changes by −1 meV when squeezed and by +2 meV when stretched, so dE/d ln V is 0.09 eV and dE/dP is −7.4 meV per GPa.", "The least direct gap changes by −1 meV when squeezed and by +2 meV when stretched, so its dE/d ln V is 0.06 eV and its dE/dP is −4.6 meV per GPa.", "The integral of the spin density's size, which is 0.29 μB per atom, changes by +0.02% when squeezed and by −0.02% when stretched, so d ln m/d ln V is −0.01.", "A small strain leads to a lower energy, so the structure may be unstable, and these results are for it with its symmetry kept.", "A slope of under 1 eV in the volume is within the method's error, so even its sign is unsure."]}, "run_times": {"this_property": ["r²SCAN+U relaxation in a fixed cell, 5 runs (28 atoms, 108 k-points, spin-polarised): from 23 s (2 steps) to 2.6 min (5 steps) on 16 vCPUs, summing to 6.5 min.", "r²SCAN+U single point with band energies, 3 runs (28 atoms, 108 k-points, bands at 35 k-points, spin-polarised): 22 to 46 s each on 16 vCPUs, summing to 1.7 min.", "Together these used 2.2 vCPU-hours."]}}